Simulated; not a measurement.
{"formula": "HfFeSi", "space_group": "Pnma", "property": "magnetic moments under pressure", "method": {"name": "r²SCAN, from cells of slightly less and more volume with the shape and atoms relaxed, at 0 K", "program": "dft", "known_error": "In our tests of r²SCAN on three strongly magnetic metals, the net moment's fall with pressure was within 12% of the measured one in two of them, but three times too small in YFe₂, and in 29 crystals whose d ln m/d ln V was 1 or more, another meta-GGA found no magnetic order in half, and typically differed by a factor of two in the rest."}, "notes": ["The values leave out spin–orbit coupling.", "The remaining notes are on the crystal's structure and ground state.", "r²SCAN can give a metal moments that are too large, or that the real one lacks, and can choose the wrong order."], "structure": {"cell": {"a": 6.523, "b": 3.618, "c": 7.575}, "sites": [["Hf", "4c", -0.0339, 0.25, 0.1757], ["Fe", "4c", 0.3687, 0.25, 0.9398], ["Si", "4c", 0.236, 0.25, 0.6265]], "relaxed_in": "r²SCAN", "starting_structure": "a calculated one from the Materials Project"}, "values": {"log_moment_slope_with_log_volume": 1.33, "hydrostatic_bulk_modulus_GPa": 164}, "ground_state": {"method": "r²SCAN", "program": "dft", "energy_above_hull_meV_per_atom": 0, "magnetic_order": "ferromagnetic"}, "notes_on_the_results": {"notes": ["With 2% less and more volume (steps of 0.02 in ln V), and the shape and atoms relaxed, in the same magnetic order, the pressure changes by +3.43 and −3.13 GPa, which is a bulk modulus of 164 GPa. Each 1% of volume changes a by 0.31%, b by 0.35% and c by 0.34%.", "The integral of the spin density's size, which is 0.90 μB per atom, changes by −2.57% when squeezed and by +2.75% when stretched, so d ln m/d ln V is 1.33. The net moment changes by −0.007 and +0.009 μB per formula unit."]}, "run_times": {"this_property": ["r²SCAN relaxation in a fixed cell, 6 runs (12 atoms, 500 k-points, spin-polarised): from 23 s (1 step) to 54 s (4 steps) on 16 vCPUs (AMD EPYC), summing to 4.1 min."]}}